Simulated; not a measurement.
{"formula": "C20H17F5N2O2", "space_group": "P1", "property": "electric field gradients and quadrupole couplings", "method": {"name": "r²SCAN+rVV10", "program": "dft", "known_error": "In our tests on 74 crystals, 83 quadrupole couplings of various elements lay typically 10% from the measured ones, and within 25% four times in five, though small ones can be far off."}, "notes": ["The gradients are for atoms at rest. Vzz is the tensor's principal value of largest size. A coupling is the size of eQVzz/h, for the isotope's tabulated quadrupole moment Q (Stone, IAEA, INDC(NDS)-0833, 2021). A site's number counts its element's sites in the structure's order.", "Our tests had no ²H, and no ¹⁴N in a molecule. Where water or a CH₃, NH₃ or NH₄ group turns, a measured coupling is an average, and can be far smaller.", "The remaining notes are on the crystal's structure and ground state.", "In a crystal of molecules, the gap in r²SCAN+rVV10 was typically 35 to 45% narrower than by G₀W₀ in our tests."], "caution": "Some of these results are doubtful; see the notes after them.", "values": {"sites": {"C1": {"Vzz_1e21_V_per_m2": 3.05, "asymmetry": 0.1}, "C2": {"Vzz_1e21_V_per_m2": 1.63, "asymmetry": 0.91}, "C3": {"Vzz_1e21_V_per_m2": 4.16, "asymmetry": 0.62}, "C4": {"Vzz_1e21_V_per_m2": 4.71, "asymmetry": 0.12}, "C5": {"Vzz_1e21_V_per_m2": 1.48, "asymmetry": 0.95}, "C6": {"Vzz_1e21_V_per_m2": -0.96, "asymmetry": 0.87}, "C7": {"Vzz_1e21_V_per_m2": 4.69, "asymmetry": 0.04}, "C8": {"Vzz_1e21_V_per_m2": 2.77, "asymmetry": 0.21}, "C9": {"Vzz_1e21_V_per_m2": 1.73, "asymmetry": 0.77}, "C10": {"Vzz_1e21_V_per_m2": 4.34, "asymmetry": 0.38}, "C11": {"Vzz_1e21_V_per_m2": 2.89, "asymmetry": 0.31}, "C12": {"Vzz_1e21_V_per_m2": 4.15, "asymmetry": 0.51}, "C13": {"Vzz_1e21_V_per_m2": 2.97, "asymmetry": 0.16}, "C14": {"Vzz_1e21_V_per_m2": 4.1, "asymmetry": 0.64}, "C15": {"Vzz_1e21_V_per_m2": -3.1, "asymmetry": 0.42}, "C16": {"Vzz_1e21_V_per_m2": -3.19, "asymmetry": 0.46}, "C17": {"Vzz_1e21_V_per_m2": 2.7, "asymmetry": 0.22}, "C18": {"Vzz_1e21_V_per_m2": 4.31, "asymmetry": 0.38}, "C19": {"Vzz_1e21_V_per_m2": 2.85, "asymmetry": 0.14}, "C20": {"Vzz_1e21_V_per_m2": 1.3, "asymmetry": 0.12}, "H1": {"Vzz_1e21_V_per_m2": 2.9, "asymmetry": 0.06, "isotope": "2H", "quadrupole_coupling_size_MHz": 0.2, "highest_NQR_line_MHz": 0.153}, "H2": {"Vzz_1e21_V_per_m2": 2.76, "asymmetry": 0.08, "isotope": "2H", "quadrupole_coupling_size_MHz": 0.191, "highest_NQR_line_MHz": 0.147}, "H3": {"Vzz_1e21_V_per_m2": 2.73, "asymmetry": 0.04, "isotope": "2H", "quadrupole_coupling_size_MHz": 0.189, "highest_NQR_line_MHz": 0.144}, "H4": {"Vzz_1e21_V_per_m2": 2.76, "asymmetry": 0.08, "isotope": "2H", "quadrupole_coupling_size_MHz": 0.191, "highest_NQR_line_MHz": 0.147}, "H5": {"Vzz_1e21_V_per_m2": 2.54, "asymmetry": 0.03, "isotope": "2H", "quadrupole_coupling_size_MHz": 0.176, "highest_NQR_line_MHz": 0.133}, "H6": {"Vzz_1e21_V_per_m2": 2.89, "asymmetry": 0.05, "isotope": "2H", "quadrupole_coupling_size_MHz": 0.2, "highest_NQR_line_MHz": 0.152}, "H7": {"Vzz_1e21_V_per_m2": 2.74, "asymmetry": 0.09, "isotope": "2H", "quadrupole_coupling_size_MHz": 0.189, "highest_NQR_line_MHz": 0.146}, "H8": {"Vzz_1e21_V_per_m2": 2.77, "asymmetry": 0.05, "isotope": "2H", "quadrupole_coupling_size_MHz": 0.192, "highest_NQR_line_MHz": 0.146}, "H9": {"Vzz_1e21_V_per_m2": 2.73, "asymmetry": 0.03, "isotope": "2H", "quadrupole_coupling_size_MHz": 0.188, "highest_NQR_line_MHz": 0.143}, "H10": {"Vzz_1e21_V_per_m2": 2.76, "asymmetry": 0.09, "isotope": "2H", "quadrupole_coupling_size_MHz": 0.191, "highest_NQR_line_MHz": 0.147}, "H11": {"Vzz_1e21_V_per_m2": 2.89, "asymmetry": 0.07, "isotope": "2H", "quadrupole_coupling_size_MHz": 0.2, "highest_NQR_line_MHz": 0.153}, "H12": {"Vzz_1e21_V_per_m2": 2.57, "asymmetry": 0.04, "isotope": "2H", "quadrupole_coupling_size_MHz": 0.178, "highest_NQR_line_MHz": 0.135}, "H13": {"Vzz_1e21_V_per_m2": 2.76, "asymmetry": 0.08, "isotope": "2H", "quadrupole_coupling_size_MHz": 0.191, "highest_NQR_line_MHz": 0.147}, "H14": {"Vzz_1e21_V_per_m2": 2.75, "asymmetry": 0.03, "isotope": "2H", "quadrupole_coupling_size_MHz": 0.19, "highest_NQR_line_MHz": 0.144}, "H15": {"Vzz_1e21_V_per_m2": 2.8, "asymmetry": 0.08, "isotope": "2H", "quadrupole_coupling_size_MHz": 0.194, "highest_NQR_line_MHz": 0.149}, "H16": {"Vzz_1e21_V_per_m2": 2.89, "asymmetry": 0.06, "isotope": "2H", "quadrupole_coupling_size_MHz": 0.199, "highest_NQR_line_MHz": 0.153}, "H17": {"Vzz_1e21_V_per_m2": 2.86, "asymmetry": 0.06, "isotope": "2H", "quadrupole_coupling_size_MHz": 0.198, "highest_NQR_line_MHz": 0.151}, "O1": {"Vzz_1e21_V_per_m2": 16.5, "asymmetry": 0.61, "isotope": "17O", "quadrupole_coupling_size_MHz": 10.2, "highest_NQR_line_MHz": 2.88}, "O2": {"Vzz_1e21_V_per_m2": 16.6, "asymmetry": 0.54, "isotope": "17O", "quadrupole_coupling_size_MHz": 10.3, "highest_NQR_line_MHz": 2.93}, "N1": {"Vzz_1e21_V_per_m2": -7.37, "asymmetry": 0.34, "Vzz_axis": "at 51° to its shortest bond (to C)", "isotope": "14N", "quadrupole_coupling_size_MHz": 3.64, "highest_NQR_line_MHz": 3.04}, "N2": {"Vzz_1e21_V_per_m2": -7.45, "asymmetry": 0.31, "Vzz_axis": "at 51° to its shortest bond (to C)", "isotope": "14N", "quadrupole_coupling_size_MHz": 3.68, "highest_NQR_line_MHz": 3.04}, "F1": {"Vzz_1e21_V_per_m2": 29.1, "asymmetry": 0.12}, "F2": {"Vzz_1e21_V_per_m2": 28.2, "asymmetry": 0.14}, "F3": {"Vzz_1e21_V_per_m2": 29.0, "asymmetry": 0.12}, "F4": {"Vzz_1e21_V_per_m2": 29.1, "asymmetry": 0.12}, "F5": {"Vzz_1e21_V_per_m2": 28.5, "asymmetry": 0.15}}}, "structure": {"cell": {"a": 5.772, "b": 6.657, "c": 11.336, "alpha": 101.12, "beta": 88.68, "gamma": 92.41}, "sites": [["C", "1a", 0, 0, 0], ["C", "1a", -0.0228, 0.9258, 0.558], ["C", "1a", -0.0375, 0.213, 0.3251], ["C", "1a", 0.0273, 0.521, 0.733], ["C", "1a", 0.0449, 0.9149, 0.4241], ["C", "1a", 0.4943, 0.1184, 0.8187], ["C", "1a", 0.5358, 0.5054, 0.5225], ["C", "1a", 0.5758, 0.8218, 0.9184], ["C", "1a", 0.577, 0.1046, 0.6865], ["C", "1a", 0.5449, 0.0433, 0.2387], ["C", "1a", 0.6451, 0.0115, 0.8914], ["C", "1a", 0.6221, 0.2286, 0.211], ["C", "1a", 0.7149, 0.7231, 0.9864], ["C", "1a", 0.6791, -0.0548, 0.3084], ["C", "1a", 0.7479, 0.8167, 0.5726], ["C", "1a", 0.8107, 0.2107, 0.6768], ["C", "1a", 0.8592, 0.0994, 0.9336], ["C", "1a", 0.8353, 0.3121, 0.2529], ["C", "1a", 0.9283, 0.8113, 0.0268], ["C", "1a", 0.8916, 0.0263, 0.3548], ["H", "1a", 0.0374, 0.7344, 0.0792], ["H", "1a", -0.0089, 0.6767, 0.7773], ["H", "1a", 0.049, 0.7542, 0.3801], ["H", "1a", 0.085, 0.5145, 0.6403], ["H", "1a", 0.113, 0.8433, 0.5929], ["H", "1a", 0.1652, 0.0707, 0.0317], ["H", "1a", 0.1598, 0.4581, 0.7814], ["H", "1a", 0.2207, 0.981, 0.4232], ["H", "1a", 0.3182, 0.0511, 0.8151], ["H", "1a", 0.4055, 0.5701, 0.4743], ["H", "1a", 0.4098, 0.7523, 0.8866], ["H", "1a", 0.4484, 0.1864, 0.646], ["H", "1a", 0.478, 0.5113, 0.6151], ["H", "1a", 0.4855, 0.2807, 0.8598], ["H", "1a", 0.5695, 0.3492, 0.4781], ["H", "1a", 0.6569, 0.577, 1.0078], ["H", "1a", 0.9144, 0.2486, 0.9154], ["O", "1a", 0.7518, 0.6181, 0.5198], ["O", "1a", 0.8125, 0.406, 0.7362], ["N", "1a", -0.0096, 0.1361, 0.6214], ["N", "1a", 0.5667, 0.8926, 0.6255], ["F", "1a", -0.0799, 0.4836, 0.2209], ["F", "1a", 0.1674, 0.3009, 0.3626], ["F", "1a", 0.3435, -0.0432, 0.1964], ["F", "1a", 0.4947, 0.3229, 0.1435], ["F", "1a", 0.5976, 0.7624, 0.3266]], "relaxed_in": "r²SCAN+rVV10", "starting_structure": "a measured one from the Crystallography Open Database"}, "ground_state": {"method": "r²SCAN+rVV10", "program": "dft", "energy_above_hull_meV_per_atom": 336, "magnetic_order": "none"}, "notes_on_the_results": {"notes": ["By Löwdin's projections, N1's p orbital along the axis of Vzz holds 1.58 electrons, and the two across it 1.20 each on average; N2's p orbital along the axis of Vzz holds 1.58 electrons, and the two across it 1.20 each on average. These counts move charge from anions to cations, so they compare only between sites with like neighbours, and to about 0.03 electron. In our tests such counts followed large changes of a gradient, but not always those of about 10%.", "Where the asymmetry is near 1, Vzz's sign and axis say little.", "The remaining notes are on the crystal's structure and ground state.", "The crystal's relaxation moved far from the starting structure.", "Its volume ends 12% smaller and its cell's b ends 11% shorter than in the measured structure from which it began. The calculation leaves out thermal and zero-point expansion."]}, "run_times": {"this_property": ["r²SCAN+rVV10 single point with electric field gradients (46 atoms, 100 k-points): 26 s on 16 vCPUs (AMD EPYC).", "r²SCAN+rVV10 single point (46 atoms, 100 k-points): 54 s on 16 vCPUs (AMD EPYC).", "Together these used 21 vCPU-minutes."]}}